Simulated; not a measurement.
{"formula": "ZnO", "space_group": "P6_3mc", "property": "lattice thermal conductivity", "of": {"temperature_K": 600}, "method": {"name": "the phonons' Boltzmann equation with three-phonon, four-phonon and isotope scattering, and wave-like tunnelling between branches, on forces from r²SCAN", "program": "The DFT code, phono3py 4.13 and FourPhonon 1.3, with our own scripts for the force constants", "known_error": "In our tests near 300 K, some in PBEsol, crystals that were too anharmonic for this method or had imaginary modes came out at 0.3 to 4 times the measured value."}, "notes": ["Wavevectors q are in the reciprocal axes of the conventional cell.", "The remaining notes are on the crystal's structure and ground state.", "The gap of an oxide of Zn, Cd, In or tetravalent Sn in r²SCAN is often half the real one."], "caution": "Some of these results are doubtful; see the notes after them.", "structure": {"cell": {"a": 3.236, "c": 5.21}, "sites": [["Zn", "2b", "1/3", "2/3", 0], ["O", "2b", "1/3", "2/3", 0.3798]], "relaxed_in": "r²SCAN", "starting_structure": "a measured one from the Crystallography Open Database"}, "values": {"conductivity_W_per_m_K": null}, "measured": ["The measured thermal conductivity of the lattice is 55 W/(m K), along c, at room temperature, by time-domain thermoreflectance, on a single crystal (Jiang et al., arXiv:1704.02358, 2017).", "The measured thermal conductivity of the lattice is 42 ± 5.8 W/(m K), in the basal plane, at room temperature, by time-domain thermoreflectance, on a single crystal (Jiang et al., arXiv:1704.02358, 2017).", "Defects scatter too, so a real sample's value tends to lie below a perfect crystal's."], "ground_state": {"method": "r²SCAN", "program": "dft", "energy_above_hull_meV_per_atom": 0, "magnetic_order": "none"}, "notes_on_the_results": {"notes": ["The conductivity isn't settled at 600 K, since in displacements as large as thermal motion's the cubic forces are 30.8% of the harmonic ones, and we trust this perturbation theory only up to 30%. The fitted force constants give no imaginary phonon.", "The solution itself came to 19.7 W/(m K), as a mean over directions. That and the figures below may be far off, and count as no values. In our tests, crystals that were too anharmonic mostly came out at 0.4 to 0.9 times their measured conductivities, but CuI at 4 times. The force constants were fitted to the forces in 108 randomly displaced supercells, with Born charges found by perturbation theory with r²SCAN.", "By direction, the solution came to 18.9 W/(m K) in the plane of a and b, and 21.4 along c.", "The heat capacity is 3.30 MJ/(m³ K). In displacements as large as classical thermal motion's, the cubic forces are 31% of the harmonic ones. The strongest bonds set that figure, which says little of a loosely held atom. Over all the modes, most of which carry little heat, the phonons' widths are on average 2.0% of their frequencies. Four-phonon collisions make 27% of the scattering of those that carry the heat.", "Half of the heat is carried by phonons below 78 cm⁻¹, and nine tenths below 170, in a spectrum that reaches 566 and whose widest gap runs from 266 to 375. Half is carried by free paths of over 42 nm, in modes that hold 2.2% of the heat capacity. Half is carried by phonons that are faster than 2.6 km/s, and half by those that live longer than 14 ps. These medians follow whichever modes still carry the heat, so more scattering can raise them.", "By frequency, in steps of 25 cm⁻¹ from zero, the shares of the heat are 6, 25, 17, 16, 14, 9, 4, 3 and 2%, with 4% above 225. By branch, counted from the lowest at each wavevector, the first 6 carry 21, 26, 28, 9, 12 and 1%, and the other 6 together 2%.", "These are the 8 modes with the largest shares of the heat on this mesh of 3,971 wavevectors, each with its number of equivalent wavevectors, its frequency, speed and lifetime, and their joint share: branch 3 at q = (1/19, 0, 0), ×6, 37 cm⁻¹, 5.9 km/s, 140 ps, 6.0%; branch 3 at q = (1/19, 0, 1/11), ×12, 50 cm⁻¹, 5.8 km/s, 74 ps, 5.3%; branch 3 at q = (0, 0, 1/11), ×2, 38 cm⁻¹, 6.5 km/s, 180 ps, 3.3%; branch 3 at q = (1/19, 1/19, 1/11), ×12, 73 cm⁻¹, 5.7 km/s, 30 ps, 1.7%; branch 2 at q = (1/19, 0, 0), ×6, 17 cm⁻¹, 2.6 km/s, 180 ps, 1.5%; branch 2 at q = (1/19, 0, 1/11), ×12, 23 cm⁻¹, 4.1 km/s, 40 ps, 1.5%; branch 3 at q = (1/19, 1/19, 0), ×6, 64 cm⁻¹, 5.7 km/s, 46 ps, 1.4%; branch 3 at q = (1/19, 0, 2/11), ×12, 77 cm⁻¹, 5.9 km/s, 24 ps, 1.4%. The modes nearest Γ also stand for the longer waves that the mesh misses, so their shares, and those of the lowest frequencies, depend on the mesh. The four-phonon rates are sampled at random, so the lifetime and share of a mode that is scattered mostly that way can be far off.", "It would be 40% higher without four-phonon scattering, 4% higher with one isotope of each element, and 2% lower by relaxation times, which treat every collision as resisting the flow. Tunnelling between modes gives 1% of it, or 0.19 W/(m K), which is left out of the shares of the heat above. Tunnelling isn't calculated again for any figure in grains, with one isotope or without four-phonon scattering. Our own correction for the longest sound waves, which phono3py's mesh samples poorly, gives 9% of the conductivity. In grains of 100 nm, whose walls scatter every phonon, it is 12.2 W/(m K), or 62% as much.", "A separate calculation of its harmonic spectrum, by frozen waves, found no imaginary mode at its own wavevectors."]}, "run_times": {"this_property": ["Drawing of randomly displaced supercells: 1 s on 4 vCPUs (AMD EPYC).", "r²SCAN single point, 108 runs: from 7 s (16 atoms, 3×3×3 k-mesh) to 39 s (32 atoms, 18 k-points) on 4 vCPUs, summing to 30 min.", "r²SCAN single point, 4 runs (32 atoms): from 9 s (36 k-points) to 21 s (48 k-points) on 16 vCPUs, summing to 58 s.", "r²SCAN DFPT permittivity and Born charges with their ground state (4 atoms, 600 k-points, 1,568-point k-mesh for the field's response in a reduced basis): 1.7 min on 4 vCPUs (Intel Xeon).", "phono3py and FourPhonon, phonon Boltzmann transport with three-phonon scattering and randomly sampled four-phonon processes, after a fit of force constants to given forces (4 atoms, 3,971 three-phonon q-points): 4.8 min on 16 vCPUs (AMD EPYC).", "Together these used 3.7 vCPU-hours."]}}